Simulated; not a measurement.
{"material": "Fm-3m TiN(100) on Cmcm Y₃Ge₄(001)", "family": "joints between two conductors", "design": {"substrate": "Y3Ge4", "film": "TiN", "fit": 1}, "method": "One abrupt interface between two stoichiometric slabs in vacuum, at 0 K, with the film strained to the substrate. Indices are on the axes of each space group's standard setting. Each crystal was relaxed beforehand in r²SCAN+rVV10 in VASP. The learned potential PET-MAD ranked its faces and endings, and with D3 chose the arrangement, and but for magnetic metals and some other magnets set the film's thinning and inner displacements and each slab's far face, which DFT holds as they are. r²SCAN+rVV10 in our DFT code (PAW, 480 eV, dipole correction) relaxed up to 6 Å on each side of the interface, and the same atoms of each slab alone, for up to three pairs of endings. The values are those of the pair with the highest work of separation less the cost of its two cuts, which is the potential's less what the bare slabs gain in DFT.", "check_against_measurements": {"summary": "The works were compared with published values for 30 pairs. The 6 pairs of solid elements, whose values rest on estimated surface energies, were 0.27 J/m² off (root mean square), but the 24 of a metal on a carbide, nitride or boride, mostly measured as liquid drops and then raised by 28% (the median by which the solid metals' calculated surface energies exceed their liquids' measured surface tensions), were 1.3 J/m² too high on average, and their differences hardly beat predicting none (1.15 against 1.26 J/m²). The work functions of 41 faces, nearly all of elements, were 0.31 eV off, and 0.11 eV too low on average. Works between other compounds, and the distance, are unchecked. About a fifth of the library was added after this comparison: most of its magnets, ordered alloys and semimetals, every crystal of over 24 atoms, and those with Pr, Nd or a noble gas.", "properties": {"work of separation": {"bar": "missed, with an error in a change of 1.18 J/m², against a bar of 0.45 and 1.44 for predicting no change", "least_change_taken_as_resolved": "1.45 J/m²"}, "contact potential": {"bar": "missed, with an error in a change of 0.41 eV, against a bar of 0.30 and 0.82 for predicting no change", "least_change_taken_as_resolved": "0.45 eV"}}}, "warnings": ["Nothing tests how far the two crystals would react in time, or whether this interface could be grown. Other faces, endings or oxygen contents can give very different values."], "substrate": {"formula": "Y3Ge4", "space_group": "Cmcm", "lattice_lengths_A": [4.066, 10.633, 14.208], "face": "(001)", "cells_in_the_ending": 1, "outer_planes_before_relaxing": "YGe, YGe at 2.2 Å", "on_the_relaxed_bare_face": "each element's outermost atom lies at a depth of 0.0 Å for Ge and 0.0 Å for Y", "bare_work_function_eV": 2.97}, "film": {"formula": "TiN", "space_group": "Fm-3m", "lattice_lengths_A": [4.233, 4.233, 4.233], "face": "(100)", "cells_in_the_ending": 1, "outer_planes_before_relaxing": "TiN, TiN at 2.1 Å", "on_the_relaxed_bare_face": "each element's outermost atom lies at a depth of 0.0 Å for N and 0.2 Å for Ti", "note": "The lattice lengths are the unstrained crystal's, and the bare levels the strained film's.", "bare_work_function_eV": 2.84}, "fit": "10 cells of TiN(100) on 4 of Y₃Ge₄(001), with [011] along [1-10], in 86.5 Å² and 176 atoms; the film is strained by +1.6% and −4.9% in the plane and +0.7% along its normal", "values": {"work_of_separation_J_per_m2": 1.2, "shortest_distance_across_A": 2.43, "contact_potential_eV": -0.13}, "standard_errors": {}, "definitions": {"work_of_separation_J_per_m2": "The energy to part the interface into two relaxed slabs, with the film still strained.", "shortest_distance_across_A": "The shortest distance between an atom of the substrate and one of the film.", "contact_potential_eV": "The film's work function less the substrate's, on the bare faces that join."}, "search": ["the learned potential PET-MAD, with D3's dispersion, relaxed 30 placings of 3 pairs of endings, and has a work of separation of 1.34 J/m² for this one", "Y₃Ge₄ ends, before relaxing and in one cell of its face, in YGe, YGe at 2.2 Å", "TiN ends, before relaxing and in one cell of its face, in TiN, TiN at 2.1 Å"], "other_endings": ["in the same DFT with Y₃Ge₄ ending in YGe, Ge at 1.5 Å, YGe at 3.0 Å, which ranks 0.07 J/m² behind: contact potential −1.21 eV and work of separation 1.21 J/m², with a bare work function of 4.05 eV for Y₃Ge₄ and N–Y nearest across (its joined cell's furthest atom, of Ge, moved 1.45 Å; less sure, for a rearranged joined cell)", "in the same DFT with Y₃Ge₄ ending in Ge, YGe at 1.5 Å, which ranks 0.18 J/m² behind: contact potential −1.54 eV and work of separation 1.02 J/m², with a bare work function of 4.38 eV for Y₃Ge₄ and N–Ge nearest across (its joined cell's furthest atom, of Ge, moved 0.63 Å)"], "bonding": "shortest distance across 2.43 Å (N–Y, the film's atom first); contacts within 1.17 times their covalent radii and 0.7 Å of both atoms' shortest: N–Y 5.8 per nm² at 2.43–2.89 Å, Ti–Ge 6.9 per nm² at 2.77–3.26 Å, Ti–Y 5.8 per nm² at 2.89–3.56 Å", "structure": {"cell_A": [[-2.033, 5.317, 0.0], [-14.232, -5.317, 0.0], [0.0, 0.0, 40.32]], "symbols": "Ge Y Ge Y Ge Ge Y Ge Y Ge Y Ge Ge Y Ge Y Ge Y Ge Ge Y Ge Y Ge Y Ge Ge Y Ge Y Ge Y Ge Ge Y Ge Y Ge Y Ge Ge Y Ge Y Ge Y Ge Ge Y Ge Y Ge Y Ge Ge Y Ti N Ti N Ti N Ti N Ti N Ti N Ti N Ti N Ti N Ti N Ti N Ti N Ti N Ti N Ti N Ti N Ti N Ti N Ti N Ti N Ti N Ti N Ti N Ti N Ti N Ti N Ti N Ti N Ti N Ti N Ti N Ti N Ti N Ti N Ti N Ti N Ti N Ti N Ti N Ti N Ti N Ti N Ti N Ti N Ti N Ti N Ti N Ti N Ti N Ti N Ti N Ti N Ti N Ti N Ti N Ti N Ti N Ti N Ti N Ti N", "substrate_atoms": 56, "positions_from_the_learned_potential_A": [[-12.2, -0.58, 7.25], [-10.17, 1.75, 8.35], [-6.1, -1.26, 8.59], [-8.13, -0.5, 10.61], [-8.13, 2.37, 10.51], [-6.1, -1.28, 12.57], [-10.17, 1.8, 12.74], [-12.2, -0.0, 14.11], [-6.08, -1.76, 15.52], [-10.16, 1.32, 15.63], [-8.17, 0.57, 17.64], [-8.18, -2.36, 17.67], [-10.39, 1.32, 19.65], [-6.28, -1.93, 19.79], [-8.13, -0.58, 7.25], [-6.1, 1.75, 8.35], [-4.07, 4.05, 8.59], [-4.07, -0.5, 10.61], [-4.06, 2.37, 10.51], [-4.07, 4.04, 12.57], [-6.1, 1.8, 12.74], [-8.13, -0.0, 14.11], [-4.07, 3.55, 15.54], [-6.09, 1.33, 15.71], [-4.06, 0.61, 17.77], [-6.12, 3.0, 17.82], [-6.15, 1.25, 19.64], [-3.91, 3.68, 19.78], [-4.07, -0.58, 7.25], [-2.03, 1.75, 8.35], [-14.24, -1.26, 8.59], [-2.03, 4.82, 10.61], [-14.23, -2.95, 10.51], [-14.23, -1.28, 12.57], [-2.03, 1.8, 12.74], [-4.07, -0.0, 14.11], [-14.25, -1.8, 15.47], [-2.05, 1.3, 15.68], [-14.21, -4.76, 17.67], [-1.95, 2.95, 17.71], [-2.02, 1.43, 19.83], [-14.06, -1.87, 19.86], [-2.03, 4.74, 7.25], [-12.2, -3.56, 8.35], [-10.17, -1.26, 8.59], [-12.2, -0.5, 10.61], [-10.16, -2.95, 10.51], [-10.17, -1.28, 12.57], [-12.2, -3.51, 12.74], [0.0, 0.0, 14.11], [-10.17, -1.78, 15.48], [-12.23, -4.03, 15.62], [-12.21, 0.52, 17.54], [-12.2, -2.4, 17.64], [-12.11, -4.1, 19.55], [-10.32, -1.75, 19.74], [-2.13, 1.44, 32.87], [-3.05, -0.42, 33.07], [-3.05, -0.42, 30.85], [-2.13, 1.44, 30.87], [-2.13, 1.44, 28.76], [-3.05, -0.42, 28.73], [-3.04, -0.42, 26.63], [-2.12, 1.44, 26.67], [-2.12, 1.43, 24.57], [-3.05, -0.43, 24.56], [-3.07, -0.42, 22.59], [-2.19, 1.4, 22.49], [-13.52, -2.81, 32.87], [-14.43, -4.67, 33.07], [-14.44, -4.68, 30.85], [-13.52, -2.81, 30.87], [-13.52, -2.81, 28.76], [-14.43, -4.67, 28.73], [-14.42, -4.67, 26.59], [-13.51, -2.81, 26.6], [-13.53, -2.82, 24.42], [-14.43, -4.68, 24.43], [-14.46, -4.68, 22.33], [-13.59, -2.78, 22.25], [-10.67, -1.75, 32.87], [-11.59, -3.61, 33.07], [-11.59, -3.61, 30.85], [-10.67, -1.75, 30.87], [-10.67, -1.75, 28.76], [-11.59, -3.61, 28.73], [-11.59, -3.61, 26.57], [-10.68, -1.75, 26.6], [-10.66, -1.76, 24.4], [-11.59, -3.61, 24.42], [-11.65, -3.6, 22.26], [-10.63, -1.73, 22.16], [-7.83, -0.69, 32.87], [-8.74, -2.55, 33.07], [-8.74, -2.55, 30.85], [-7.83, -0.69, 30.87], [-7.83, -0.69, 28.76], [-8.74, -2.55, 28.73], [-8.75, -2.55, 26.59], [-7.84, -0.69, 26.63], [-7.84, -0.68, 24.49], [-8.73, -2.55, 24.46], [-8.67, -2.58, 22.39], [-7.76, -0.69, 22.25], [-4.98, 0.38, 32.87], [-5.89, -1.48, 33.07], [-5.9, -1.49, 30.85], [-4.98, 0.38, 30.87], [-4.98, 0.38, 28.76], [-5.89, -1.48, 28.73], [-5.9, -1.49, 26.63], [-4.98, 0.37, 26.68], [-4.99, 0.39, 24.59], [-5.9, -1.49, 24.58], [-5.84, -1.45, 22.66], [-4.96, 0.36, 22.45], [-3.15, 4.1, 32.87], [-4.06, 2.24, 33.07], [-4.07, 2.24, 30.85], [-3.15, 4.1, 30.87], [-3.15, 4.1, 28.76], [-4.06, 2.24, 28.73], [-4.06, 2.24, 26.63], [-3.14, 4.1, 26.63], [-3.14, 4.1, 24.49], [-4.06, 2.24, 24.55], [-4.11, 2.18, 22.56], [-3.23, 4.06, 22.23], [-14.54, -0.16, 32.87], [-15.45, -2.02, 33.07], [-15.45, -2.02, 30.85], [-14.54, -0.16, 30.87], [-14.54, -0.15, 28.76], [-15.45, -2.02, 28.73], [-15.44, -2.01, 26.6], [-14.53, -0.15, 26.61], [-14.54, -0.15, 24.43], [-15.45, -2.02, 24.49], [-1.35, 3.24, 22.48], [-14.55, -0.2, 22.24], [-11.69, 0.91, 32.87], [-12.6, -0.95, 33.07], [-12.61, -0.95, 30.85], [-11.69, 0.91, 30.87], [-11.69, 0.91, 28.76], [-12.6, -0.95, 28.73], [-12.61, -0.95, 26.58], [-11.69, 0.91, 26.63], [-11.69, 0.92, 24.48], [-12.6, -0.96, 24.46], [-12.57, -0.89, 22.47], [-11.68, 0.91, 22.39], [-8.84, 1.97, 32.87], [-9.76, 0.11, 33.07], [-9.76, 0.11, 30.85], [-8.84, 1.97, 30.87], [-8.84, 1.97, 28.76], [-9.76, 0.11, 28.73], [-9.77, 0.11, 26.58], [-8.85, 1.97, 26.64], [-8.84, 1.96, 24.5], [-9.76, 0.1, 24.46], [-9.69, 0.14, 22.42], [-8.76, 2.02, 22.33], [-6.0, 3.03, 32.87], [-6.91, 1.18, 33.07], [-6.91, 1.17, 30.85], [-6.0, 3.03, 30.87], [-6.0, 3.04, 28.76], [-6.91, 1.17, 28.73], [-6.92, 1.17, 26.61], [-6.0, 3.03, 26.67], [-6.0, 3.01, 24.58], [-6.91, 1.17, 24.49], [-6.88, 1.19, 22.37], [-5.99, 3.07, 22.39]], "relaxed_positions_A": [[-12.2, -0.58, 7.25], [-10.17, 1.75, 8.35], [-6.1, -1.26, 8.59], [-8.13, -0.5, 10.61], [-8.13, 2.37, 10.51], [-6.1, -1.28, 12.57], [-10.17, 1.8, 12.74], [-12.2, 0.0, 14.11], [-6.09, -1.8, 15.49], [-10.15, 1.28, 15.63], [-8.17, 0.53, 17.63], [-8.19, -2.4, 17.69], [-10.41, 1.29, 19.67], [-6.33, -1.94, 19.82], [-8.13, -0.58, 7.25], [-6.1, 1.75, 8.35], [-4.07, 4.05, 8.59], [-4.07, -0.5, 10.61], [-4.06, 2.37, 10.51], [-4.07, 4.04, 12.57], [-6.1, 1.8, 12.74], [-8.13, 0.0, 14.11], [-4.07, 3.51, 15.52], [-6.08, 1.28, 15.7], [-4.06, 0.56, 17.76], [-6.13, 2.96, 17.84], [-6.12, 1.25, 19.68], [-3.87, 3.67, 19.8], [-4.07, -0.58, 7.25], [-2.03, 1.75, 8.35], [-14.24, -1.26, 8.59], [-2.03, 4.82, 10.61], [-14.23, -2.95, 10.51], [-14.23, -1.28, 12.57], [-2.03, 1.8, 12.74], [-4.07, 0.0, 14.11], [-14.24, -1.84, 15.45], [-2.05, 1.26, 15.67], [-14.21, -4.79, 17.65], [-1.95, 2.93, 17.71], [-1.98, 1.41, 19.81], [-14.06, -1.84, 19.89], [-2.03, 4.74, 7.25], [-12.2, -3.56, 8.35], [-10.17, -1.26, 8.59], [-12.2, -0.5, 10.61], [-10.16, -2.95, 10.51], [-10.17, -1.28, 12.57], [-12.2, -3.51, 12.74], [0.0, 0.0, 14.11], [-10.17, -1.82, 15.46], [-12.22, -4.07, 15.62], [-12.21, 0.46, 17.54], [-12.21, -2.44, 17.66], [-12.09, -4.11, 19.57], [-10.31, -1.75, 19.77], [-2.13, 1.43, 32.86], [-3.04, -0.43, 33.06], [-3.05, -0.43, 30.84], [-2.13, 1.43, 30.86], [-2.13, 1.43, 28.75], [-3.04, -0.43, 28.72], [-3.03, -0.42, 26.62], [-2.12, 1.44, 26.65], [-2.12, 1.43, 24.56], [-3.05, -0.43, 24.53], [-3.07, -0.42, 22.55], [-2.18, 1.39, 22.51], [-13.52, -2.82, 32.86], [-14.43, -4.68, 33.06], [-14.43, -4.68, 30.84], [-13.52, -2.82, 30.86], [-13.52, -2.82, 28.75], [-14.43, -4.68, 28.72], [-14.41, -4.68, 26.58], [-13.51, -2.82, 26.6], [-13.52, -2.82, 24.42], [-14.43, -4.69, 24.42], [-14.45, -4.69, 22.33], [-13.58, -2.79, 22.25], [-10.67, -1.76, 32.86], [-11.58, -3.62, 33.06], [-11.59, -3.62, 30.84], [-10.67, -1.76, 30.86], [-10.67, -1.76, 28.75], [-11.58, -3.62, 28.72], [-11.59, -3.62, 26.57], [-10.67, -1.76, 26.6], [-10.66, -1.77, 24.41], [-11.59, -3.61, 24.42], [-11.65, -3.61, 22.26], [-10.63, -1.74, 22.18], [-7.82, -0.7, 32.86], [-8.74, -2.55, 33.06], [-8.74, -2.56, 30.84], [-7.82, -0.69, 30.86], [-7.82, -0.69, 28.75], [-8.74, -2.55, 28.72], [-8.75, -2.56, 26.57], [-7.83, -0.7, 26.63], [-7.83, -0.69, 24.5], [-8.73, -2.55, 24.46], [-8.7, -2.6, 22.39], [-7.76, -0.69, 22.26], [-4.98, 0.37, 32.86], [-5.89, -1.49, 33.06], [-5.89, -1.49, 30.84], [-4.98, 0.37, 30.86], [-4.98, 0.37, 28.75], [-5.89, -1.49, 28.72], [-5.9, -1.49, 26.61], [-4.98, 0.37, 26.67], [-4.99, 0.39, 24.59], [-5.89, -1.49, 24.55], [-5.84, -1.45, 22.63], [-4.96, 0.36, 22.46], [-3.15, 4.09, 32.86], [-4.06, 2.23, 33.06], [-4.06, 2.23, 30.84], [-3.15, 4.09, 30.86], [-3.15, 4.09, 28.75], [-4.06, 2.23, 28.72], [-4.06, 2.23, 26.61], [-3.14, 4.1, 26.63], [-3.14, 4.1, 24.49], [-4.05, 2.24, 24.53], [-4.11, 2.18, 22.53], [-3.22, 4.06, 22.21], [-14.53, -0.16, 32.86], [-15.45, -2.02, 33.06], [-15.45, -2.02, 30.84], [-14.53, -0.16, 30.86], [-14.53, -0.16, 28.75], [-15.45, -2.02, 28.72], [-15.44, -2.02, 26.58], [-14.53, -0.16, 26.6], [-14.54, -0.16, 24.43], [-15.45, -2.02, 24.48], [-1.35, 3.22, 22.45], [-14.55, -0.21, 22.23], [-11.69, 0.9, 32.86], [-12.6, -0.96, 33.06], [-12.6, -0.96, 30.84], [-11.69, 0.9, 30.86], [-11.69, 0.9, 28.75], [-12.6, -0.96, 28.72], [-12.6, -0.96, 26.55], [-11.69, 0.9, 26.62], [-11.69, 0.92, 24.47], [-12.6, -0.96, 24.44], [-12.55, -0.9, 22.45], [-11.68, 0.9, 22.39], [-8.84, 1.96, 32.86], [-9.75, 0.1, 33.06], [-9.76, 0.1, 30.84], [-8.84, 1.96, 30.86], [-8.84, 1.97, 28.75], [-9.75, 0.1, 28.72], [-9.75, 0.11, 26.56], [-8.85, 1.96, 26.63], [-8.83, 1.95, 24.49], [-9.76, 0.1, 24.44], [-9.67, 0.15, 22.4], [-8.76, 2.01, 22.32], [-5.99, 3.03, 32.86], [-6.91, 1.17, 33.06], [-6.91, 1.17, 30.84], [-5.99, 3.03, 30.86], [-5.99, 3.03, 28.75], [-6.91, 1.17, 28.72], [-6.91, 1.17, 26.61], [-6.0, 3.03, 26.66], [-5.99, 3.01, 24.57], [-6.91, 1.17, 24.49], [-6.87, 1.19, 22.35], [-5.99, 3.06, 22.42]], "largest_force_eV_per_A": 0.063}, "run_times": ["structure search with the learned potential PET-MAD and D3 (176 atoms): 200 s on 16 vCPUs (AMD EPYC).", "r²SCAN+rVV10 relaxation of a slab in our DFT code, 7 runs (56 to 176 atoms): 44 to 1,302 s each on 16 vCPUs (AMD EPYC, Intel Xeon).", "r²SCAN+rVV10 single point of a slab in our DFT code, 7 runs (56 to 176 atoms): 35 to 524 s each on 16 vCPUs (AMD EPYC, Intel Xeon)."]}